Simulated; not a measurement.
{"formula": "AgPO3", "space_group": "P2_1/c", "property": "point defect", "of": {"defect": "Ag vacancy"}, "method": {"name": "r²SCAN supercell at one k-point, searched from several starting structures in PBEsol, corrected for its size, and set against HSE06's band edges", "program": "VASP 6.6.1, with our DFT code for the band edges and the permittivity, and pydefect 0.10.1 for the correction", "known_error": "This sort of defect wasn't checked systematically, but donors' levels deeper than 0.1 eV were 0.4 eV from measured ones on average, and anion vacancies' 0.6 eV, and localised holes were up to 0.8 eV too deep; formation energies were 0.5 eV off for Schottky and Frenkel pairs, nearly all in halides, and a like calculation of neutral oxygen vacancies was 0.8 eV off."}, "notes": ["Charges from +1 to −1 were calculated, in a supercell of 80 atoms whose images lie 10.4 Å apart. There, at one mean-value k-point, away from Γ, VASP relaxed eight defect structures with PBEsol, and then, with r²SCAN, the best at each charge that the defect held. A relaxation stops, often at its first step in the second functional, once it is predicted to gain under 4 meV more in the first or 8 meV in the second, and that gain is counted. One that runs out of steps may have up to 50 meV left. The size correction (after Kumagai and Oba) uses a static permittivity of 7.1 to 10.5 by axis.", "The remaining notes are on the crystal's structure and ground state.", "A crystal with this formula and space group has been made, but this one began from another, predicted structure, and needn't have the same arrangement of atoms.", "r²SCAN puts Cu's and Ag's filled d levels too high, so such a compound's gap is typically 0.8 to 1.5 eV too narrow, and can close."], "caution": "Some of these results are doubtful; see the notes after them.", "values": {"host_band_gap_eV": 3.82, "stable_charges": [0, -1], "further_charges_may_be_stable": true, "transition_levels": [{"charges": "0/-1", "above_valence_band_eV": 1.16, "below_conduction_band_eV": 2.66, "kind": "hole localised at the defect"}], "formation_energy_with_fermi_level_at_valence_band_top_eV": {"0": 0.59, "-1": 1.75}, "formation_energy_with_fermi_level_in_mid_gap_eV": -0.16, "growth_for_these_energies": {"favours_the_defect": "most", "chemical_potentials_from_elements_at_0_K_eV": {"Ag": -0.51}, "in_equilibrium_with": ["O₂ gas at 1000 K and 1 bar", "solid P₂O₅ from the Materials Project"]}, "opposite_growth": {"chemical_potentials_from_elements_at_0_K_eV": {"Ag": 0.0}, "in_equilibrium_with": ["elemental Ag"], "adds_to_formation_energy_eV": 0.51}, "unpaired_electrons": {"0": 1, "-1": 0}, "capture_of_a_carrier": {"charge_before": 0, "captures": "electron", "zero_phonon_line_eV": 2.66, "relaxation_energy_eV": 0.98, "mean_phonon_energy_meV": 68, "huang_rhys_factor": null, "classical_barrier_to_nonradiative_capture_eV": 0.72, "emission_peak_if_radiative_eV": 1.68, "emission_width_at_300_K_eV": 0.65}}, "structure": {"cell": {"a": 5.825, "b": 4.278, "c": 11.272, "beta": 109.72}, "sites": [["Ag", "4e", 0.1685, 0.139, 0.4222], ["P", "4e", 0.3563, 0.6277, 0.6709], ["O", "4e", 0.1174, 0.4928, 0.6679], ["O", "4e", 0.4335, 0.6309, 0.2868], ["O", "4e", 0.3842, 0.7256, 0.0565]], "relaxed_in": "r²SCAN", "starting_structure": "a calculated one from the Alexandria database"}, "ground_state": {"method": "r²SCAN", "program": "our DFT code", "energy_above_hull_meV_per_atom": 14, "magnetic_order": "none"}, "notes_on_the_results": {"notes": ["Aligned by the mean electrostatic potential, HSE06's valence-band top lies 0.89 eV below r²SCAN's, and its conduction-band bottom 0.42 eV above r²SCAN's, whose gap is 2.51 eV with the supercell's settings. Unless it is said below, a deep level stays put while those edges move, so its depth changes by that edge's shift.", "At the level (0/−1) the hole is localised on a single Ag (one with 3 O neighbours). Its energy is taken from the orbital that it empties, in the distorted cell with that orbital filled, since r²SCAN would spread it out, and moves with the valence-band top from r²SCAN to HSE06. It isn't known whether the defect can turn positive, since no starting structure put a second hole into the first one's distortion.", "At a charge of −1, its 3 nearest O (at first 2.24 to 2.56 Å away) move by up to 0.3 Å outwards. At a charge of 0 the defect has the localised hole. 63% of its orbital is on one Ag, with 12% on another Ag and 6% on one O nearby. The first Ag's 3 bonds to O, of 2.22 to 2.44 Å, shorten by between 0.13 and 0.24 Å. The Ag moves 0.27 Å relative to those neighbours.", "At a charge of 0 the defect can capture an electron from the conduction-band bottom, which frees 2.66 eV. The atoms then move, by 6.7 amu^½ Å in mass-weighted distance, and give 0.98 eV to phonons, so the emission peaks at 1.68 eV. Of that relaxation, 0.37 eV is the correction for the cell's size, mostly for the ions' polarisation beyond it. The motion and its forces are only those within the cell. By the forces that set off that motion, the phonons' mean energy is 68 meV, and so the Huang–Rhys factor is 14. That makes the band 0.61 eV wide at half its height in the cold, and 0.65 eV at 300 K. The two states' parabolas cross 0.72 eV up, which is the classical barrier to capture without light. Any error in HSE06's gap passes into these energies. Stiff modes rule the phonons' mean energy, and far softer ones the atoms' motion, so that Huang–Rhys factor can't be trusted. In our tests in GaN, this method's emission peaks were 0.15 to 0.9 eV too low.", "By this method a hole also traps itself in the perfect crystal, by 0.66 eV, so no more than the rest of its depth binds it to the defect.", "O₂ is taken as no richer than at 1000 K and 1 bar, and all else is at 0 K. With the Fermi level less than 2.08 eV below the conduction-band bottom its energy is below zero, so it would form until it had pushed the Fermi level back.", "HSE06 often makes so wide a gap too narrow, by a few tenths of an eV or, in the widest, by over 2 eV, so levels may lie further from one edge or both than is given, and one just inside the true gap may be missed. The edges' error also passes into the formation energies of charged states, and of those with a shallow or localised carrier.", "The remaining notes are on the crystal's structure and ground state.", "The crystal's relaxation moved far from the starting structure.", "The crystal lies 14 meV per atom above another structure of this formula, a measured one (COD 2229539) in space group P2_1/c too but with its atoms arranged differently."]}, "run_times": {"this_property": ["Our DFT code, r²SCAN single point (20 atoms, 36 k-points): 13 s on 4 vCPUs (Intel Xeon).", "Our DFT code, r²SCAN single point (20 atoms, 150 k-points): 10 s on 16 vCPUs (Intel Xeon).", "Our DFT code, HSE06 single point (20 atoms, 40 k-points): 70 s on 16 vCPUs (Intel Xeon).", "Our DFT code, r²SCAN single point with band energies (20 atoms, 80 k-points, bands at 4 k-points): 25 s on 4 vCPUs (Intel Xeon).", "Our DFT code, r²SCAN DFPT Γ-point phonons, permittivity and Born charges with their ground state (20 atoms, 60 k-points, further k-points of its own for the field's response): 87 s on 16 vCPUs (Intel Xeon).", "pydefect, finite-size charge corrections, 14 runs: 1 to 3 s each on 4 vCPUs (AMD EPYC), summing to 28 s.", "Its runs, timed or not, include those on the perfect crystal, and any on an element, but not those behind its hull of competing phases."]}}